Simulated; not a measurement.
{"formula": "Mg14CrZn", "space_group": "P-6m2", "property": "altermagnetism and spin splitting", "method": {"name": "r²SCAN", "program": "dft", "known_error": "Its classing of a given order agreed with a second analysis for all 137 antiferromagnets in our tests, so it is as sure as the calculated order and structure."}, "notes": ["The remaining notes are on the crystal's structure and ground state.", "r²SCAN puts the magnetic metals Cr, Fe and Co too low in energy beside many of their compounds, so one that has been made can seem unstable, most of all where that element is among its competing phases.", "r²SCAN can give a metal moments that are too large, or that the real one lacks, and can choose the wrong order."], "caution": "The crystal's structure or ground state is in some doubt; see the notes after the results.", "values": {"is_altermagnet": false, "largest_spin_moment_within_a_sphere_μB": 4.1}, "structure": {"cell": {"a": 6.26, "c": 10.064}, "sites": [["Mg", "2g", 0, 0, 0.2492], ["Mg", "3j", 0.8327, 0.1673, 0], ["Mg", "3k", 0.8344, 0.1656, 0.5], ["Mg", "6n", 0.4961, 0.5039, 0.252], ["Cr", "1c", "1/3", "2/3", 0], ["Zn", "1d", "1/3", "2/3", 0.5]], "relaxed_in": "r²SCAN", "starting_structure": "a calculated one from the Alexandria database"}, "ground_state": {"method": "r²SCAN", "program": "dft", "energy_above_hull_meV_per_atom": 50, "magnetic_order": "antiferromagnetic"}, "notes_on_the_results": {"notes": ["In the calculated order, spins are opposed in 2/3 of the Cr–Cr pairs at 6.26 Å. The real crystal's pattern can be another.", "It isn't an altermagnet, since a translation takes one spin's atoms to the other's, which makes the two spins' bands the same at every k-point. None of the orders that were searched is one.", "The remaining notes are on the crystal's structure and ground state.", "In its magnetic order, a distortion strains the crystal by up to 0.2%, which is averaged out in the structure that is given."]}}